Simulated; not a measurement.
{"formula": "BaSrIn", "space_group": "I4mm", "property": "orbital make-up of the electronic states", "method": {"name": "r²SCAN, with Löwdin's projections of the states", "program": "our DFT code", "known_error": "In our tests on 61 crystals, our DFT code and VASP agreed within 0.05 eV on a centre and 1 point on a share nine times in ten, but another choice of orbitals often changes a share by 10 to 60% of itself, and typically moves a centre by 0.1 eV, or by 0.3 for an early metal's d and 0.7 for a metal's p."}, "notes": ["Our DFT code projects the states on free atoms' orbitals, made orthogonal by Löwdin's method, and our own script averages over energy, so counts and shares are approximate.", "A shell's centre is the mean energy of the middle 80% of its filled states, over all its element's atoms, and its marks are the means around their 10% and 90% points. Its count includes its share of the bonds, so a formally empty shell has one too.", "Energies are from the Fermi level, and states are counted down to −17 eV. A shell may have gaps between its marks, so its centre is a mean and needn't be a level. Weight in a distant band can pull a mark far out, and the centre too.", "Densities of states are of both spins, and are converged to about 5%, except beside narrow peaks and in dips. Those at the Fermi level are averaged over about 0.1 eV, so beside a steep edge they take in its tail.", "The rest of the states lies in shells that aren't named, such as most elements' outer s, or in no orbital, as between the atoms. Most metals' empty p shells aren't projected on, so their neighbours' counts and shares take in part of that weight.", "The empty d shells of Ba and Sr are projected on for the shares, and not for the counts.", "The d shells of Ba and Sr are wide enough to take in part of the neighbours' states, so their weight at the Fermi level can be too high.", "These states are calculated without spin–orbit coupling, which would split Ba 5p and In 5p."], "caution": "The crystal's structure or ground state is in some doubt; see the notes after the results.", "values": {"filled_shells": {"Ba 5p": {"electrons_per_atom": 6.0, "centre_eV": -14.49, "lower_mark_eV": -14.8, "upper_mark_eV": -14.3}, "In 5s": {"electrons_per_atom": 1.7, "centre_eV": -5.12, "lower_mark_eV": -5.9, "upper_mark_eV": -2.9}, "In 5p": {"electrons_per_atom": 3.0, "centre_eV": -1.08, "lower_mark_eV": -2.7, "upper_mark_eV": -0.3}}, "states_at_the_fermi_level_per_eV_per_atom": 0.58, "mean_states_per_eV_per_atom_in_ranges_from_the_fermi_level": {"−1.5 to 0 eV": 0.8, "−0.3 to 0 eV": 0.62, "0 to 0.3 eV": 0.62, "0 to 1.5 eV": 1.05}, "shares_at_the_fermi_level_percent": {"Ba 5d": 32, "In 5p": 31, "Sr 4d": 22, "In 5s": 2, "the rest": 13}, "states_at_the_fermi_level_per_eV_per_atom_of_its_element": {"Ba 5d": 0.57, "Sr 4d": 0.38, "In 5s": 0.043, "In 5p": 0.53}}, "structure": {"cell": {"a": 4.205, "c": 15.08}, "sites": [["Ba", "2a", 0, 0, 0], ["Sr", "2a", 0, 0, 0.2612], ["In", "2a", 0, 0, 0.6423]], "relaxed_in": "r²SCAN", "starting_structure": "a calculated one from the Alexandria database"}, "ground_state": {"method": "r²SCAN", "program": "our DFT code", "energy_above_hull_meV_per_atom": 37, "magnetic_order": "ferromagnetic", "kind_of_order_is_decided_in_this_method": false}, "notes_on_the_results": {"notes": ["Within 1.5 eV of the Fermi level the density of states, per eV and atom and averaged over about 0.1 eV, is highest (1.43) at +1.45 eV. Within 1.5 eV of the Fermi level it is lowest (0.55) at −1.20 eV.", "The remaining notes are on the crystal's structure and ground state.", "Another structure of this formula, one from Alexandria in space group Pnma, lies 15 meV per atom below the crystal.", "The magnetic order is undecided, since no order with opposed spins was tried. DFT often gives a metal weak moments that the real one lacks, so this one's may not be real."]}, "run_times": {"this_property": ["Our DFT code, r²SCAN single point with density of states, 6 runs (3 atoms, 16×16×16 k-mesh for the density of states, spin-polarised): from 49 s (9×9×9 k-mesh) to 80 s (13×13×13 k-mesh) on 16 vCPUs (AMD EPYC), summing to 7.0 min.", "Of these, the runs added for the analysis of the shells (methods run: r²SCAN) used 53 vCPU-minutes.", "Of these, the runs added for the analysis of the Fermi level (methods run: r²SCAN) used 59 vCPU-minutes.", "A calculation may also rest on runs that weren't added for it."]}}